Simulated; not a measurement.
{"formula": "Ca3Al3SbSi2O14", "space_group": "P321", "property": "surface energy and band edges", "of": {"face": "(1 0 -1 1)", "terminations": ["half a plane of O, with Al at 0.08 Å, 2 O at 0.19 Å and Ca at 0.38 Å beneath it as cut", "half a plane of O, with Ca at 0.16 Å, O at 0.42 Å, Al at 0.89 Å, Si at 1.04 Å, 2 O at 1.28 Å, 2 O at 1.43 Å, CaSb at 1.87 Å, 2 O at 2.32 Å, 2 O at 2.46 Å, Si at 2.71 Å, Al at 2.85 Å, O at 3.32 Å, Ca at 3.58 Å, 2 O at 3.77 Å and Al at 3.88 Å beneath it as cut"]}, "method": {"name": "r²SCAN on a slab", "program": "dft"}, "notes": ["The cut leaves half of one plane on each side, and a face that ends in a whole plane can have very different values.", "The cut breaks 11.7 Ca–O (2.41 to 2.85 Å), 4.4 Al–O (1.76 Å) and 1.5 Si–O (1.64 Å) bonds per nm², for the two new faces together.", "The slab's two sides differ, so its energy and stress are their means, and any pair of numbers is in the order of the terminations.", "The slab is bare and stoichiometric. A learned potential (PET-OMat) chose its cut.", "The values leave out spin–orbit coupling.", "The remaining notes are on the crystal's structure and ground state.", "The gap in r²SCAN is typically 20 to 30% too narrow, by our tests."], "caution": "Some of these results are doubtful; see the notes after them.", "values": {"mean_surface_energy_J_per_m2": null, "ionisation_energy_eV": null, "electron_affinity_eV": null}, "structure": {"cell": {"a": 8.019, "c": 4.92}, "sites": [["Ca", "3e", 0.4254, 0, 0], ["Al", "3f", 0.7441, 0, 0.5], ["Sb", "1a", 0, 0, 0], ["Si", "2d", "1/3", "2/3", 0.4586], ["O", "2d", "1/3", "2/3", 0.7836], ["O", "6g", 0.0928, 0.227, 0.7608], ["O", "6g", 0.1562, 0.6849, 0.323]], "relaxed_in": "r²SCAN", "starting_structure": "a calculated one from the Materials Cloud three-dimensional crystals database, as copied in the data set Massive Atomic Diversity", "slab": {"atoms": 115, "thickness_A": 20.1, "surface_cell": {"a": 8.02, "b": 9.41, "gamma": 115.2}}}, "ground_state": {"method": "r²SCAN", "program": "dft", "energy_above_hull_meV_per_atom": 3, "magnetic_order": "none"}, "notes_on_the_results": {"notes": ["As cut, the slab has an electric field inside, from a polar cut or from charge that passes between its sides, and it wasn't relaxed. Another termination of this face needn't have one. Such a field tilts a slab's levels, and makes its energy depend on its thickness. So its figures are unreliable, and none is given as a value."], "on_the_method": {"known_error": "None applies, since it gives no value."}}, "run_times": {"this_property": ["The learned potential PET-OMat, first guess at the structure, which DFT may not use (23 atoms): 11 s on 4 vCPUs (Intel Xeon).", "The learned potential PET-OMat, screening and relaxations of candidate slabs, 5 runs (at most 128 atoms): from 95 s (1 face) to 9.8 min (13 faces) on 16 vCPUs, summing to 19 min.", "r²SCAN relaxation in a fixed cell (46 atoms, 8 k-points, cell with vacuum, 7 steps): 73 s on 4 vCPUs (Intel Xeon 6975P-C).", "r²SCAN relaxation in a fixed cell, 3 runs (cell with vacuum): from 50 s (69 atoms, 8 k-points, 7 steps) to 2.2 min (138 atoms, 4 k-points, 8 steps) on 16 vCPUs (AMD EPYC), summing to 4.6 min.", "r²SCAN single point, 10 runs: from 21 s (23 atoms, 72 k-points) to 4.9 min (23 atoms, 714 k-points) on 4 vCPUs, summing to 17 min.", "r²SCAN single point, 19 runs: from 38 s (69 atoms, 15 k-points, cell with vacuum) to 8.4 min (138 atoms, 36 k-points, cell with vacuum) on 16 vCPUs (AMD EPYC), summing to 72 min.", "r²SCAN single point with band energies, 2 runs (cell with vacuum): 1.9 min (69 atoms, 15 k-points, bands at 22 k-points) and 4.3 min (138 atoms, 9 k-points, bands at 14 k-points) on 16 vCPUs (AMD EPYC).", "r²SCAN single point with band energies, 2 runs (23 atoms, 36 k-points, bands at 1 k-point): 14 s each on 4 vCPUs (AMD EPYC).", "HSE06 single point with band energies (23 atoms, 36 k-points, bands at 3 k-points): 38 s on 16 vCPUs (Intel Xeon).", "HSE06 single point (46 atoms, 6 k-points, cell with vacuum): 10 min on 16 vCPUs (AMD EPYC).", "Together these used 31 vCPU-hours.", "These runs were for 8 cuts of its faces together."]}}